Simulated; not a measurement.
{"formula": "CaAgIn2", "space_group": "Cmcm", "property": "orbital make-up of the electronic states", "method": {"name": "r²SCAN, with Löwdin's projections of the states", "program": "our DFT code", "known_error": "In our tests on 61 crystals, our DFT code and VASP agreed within 0.05 eV on a centre and 1 point on a share nine times in ten, but another choice of orbitals often changes a share by 10 to 60% of itself, and typically moves a centre by 0.1 eV, or by 0.3 for an early metal's d and 0.7 for a metal's p."}, "notes": ["Our DFT code projects the states on free atoms' orbitals, made orthogonal by Löwdin's method, and our own script averages over energy, so counts and shares are approximate.", "A shell's centre is the mean energy of the middle 80% of its filled states, over all its element's atoms, and its marks are the means around their 10% and 90% points. Its count includes its share of the bonds, so a formally empty shell has one too.", "Energies are from the Fermi level, and states are counted down to −12 eV, or −17 for In 5s and In 5p. A shell may have gaps between its marks, so its centre is a mean and needn't be a level. Weight in a distant band can pull a mark far out, and the centre too.", "Densities of states are of both spins, and are converged to about 5%, except beside narrow peaks and in dips. Those at the Fermi level are averaged over about 0.1 eV, so beside a steep edge they take in its tail.", "The rest of the states lies in shells that aren't named, such as most elements' outer s, or in no orbital, as between the atoms. Most metals' empty p shells aren't projected on, so their neighbours' counts and shares take in part of that weight.", "The empty d shell of Ca is projected on for the shares, and not for the counts.", "The d shell of Ca is wide enough to take in part of the neighbours' states, so its weight at the Fermi level can be too high.", "These states are calculated without spin–orbit coupling, which would split In 5p."], "structure": {"cell": {"a": 4.687, "b": 10.896, "c": 7.538}, "sites": [["Ca", "4c", 0, 0.0786, 0.25], ["Ag", "4c", 0, 0.7913, 0.25], ["In", "8f", 0, 0.3663, 0.0525]], "relaxed_in": "r²SCAN", "starting_structure": "a calculated one from the Alexandria database"}, "values": {"filled_shells": {"Ag 4d": {"electrons_per_atom": 9.8, "centre_eV": -5.36, "lower_mark_eV": -6.0, "upper_mark_eV": -4.6}, "In 5s": {"electrons_per_atom": 1.3, "centre_eV": -5.7, "lower_mark_eV": -8.1, "upper_mark_eV": -1.7}, "In 5p": {"electrons_per_atom": 2.6, "centre_eV": -2.59, "lower_mark_eV": -6.4, "upper_mark_eV": -0.5}}, "states_at_the_fermi_level_per_eV_per_atom": 0.26, "mean_states_per_eV_per_atom_in_ranges_from_the_fermi_level": {"−1.5 to 0 eV": 0.44, "−0.3 to 0 eV": 0.3, "0 to 0.3 eV": 0.27, "0 to 1.5 eV": 0.36}, "shares_at_the_fermi_level_percent": {"In 5p": 52, "Ca 3d": 26, "In 5s": 9, "Ag 4d": 3, "the rest": 10}, "states_at_the_fermi_level_per_eV_per_atom_of_its_element": {"Ca 3d": 0.28, "Ag 4d": 0.032, "In 5s": 0.048, "In 5p": 0.27}}, "ground_state": {"method": "r²SCAN", "program": "our DFT code", "energy_above_hull_meV_per_atom": 5, "magnetic_order": "none"}, "notes_on_the_results": {"notes": ["Within 1.5 eV of the Fermi level the density of states, per eV and atom and averaged over about 0.1 eV, is highest (0.55) at −1.20 eV. It stays above half of that from −1.83 to −0.08 eV, which reaches beyond those 1.5 eV. Within 1.5 eV of the Fermi level it is lowest (0.26) at the Fermi level."]}, "run_times": {"this_property": ["Our DFT code, r²SCAN single point with density of states, 2 runs (8 atoms, 320 k-points, 2,025-point k-mesh for the density of states): 17 to 24 s each on 16 vCPUs (AMD EPYC).", "Of these, the runs added for the analysis of the shells (methods run: r²SCAN) used 6.4 vCPU-minutes.", "Of these, the runs added for the analysis of the Fermi level (methods run: r²SCAN) used 4.5 vCPU-minutes.", "A calculation may also rest on runs that weren't added for it."]}}